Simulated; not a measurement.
{"formula": "Ag2Al2Se3S", "space_group": "C2", "property": "Bader charges", "method": {"name": "r²SCAN, with Bader's analysis of the density", "program": "our DFT code", "known_error": "In our tests on over 100 crystals, our DFT code's and VASP's mean charges of an element differed by 0.01 e in the median, and by about 0.3 e at most, in perchlorates, where our DFT code's match a calculation with all the electrons."}, "notes": ["A Bader charge is not an oxidation state: in a salt it's usually smaller, and in an alloy it also counts how the atoms share the space.", "Our own script averages the atoms' charges, and gives any maximum of the density on a bond between two like atoms of a non-metal or metalloid to those atoms.", "The remaining notes are on the crystal's structure and ground state.", "r²SCAN puts Cu's and Ag's filled d levels too high, so such a compound's gap is typically 0.6 to 1.1 eV too narrow, and can close."], "values": {"mean_charges_e": {"Ag": 0.38, "Al": 2.26, "Se": -1.3, "S": -1.39}, "mean_basin_volumes_Å3": {"Ag": 22.8, "Al": 6.0, "Se": 34.1, "S": 29.6}}, "structure": {"cell": {"a": 12.224, "b": 5.982, "c": 5.884, "beta": 118.28}, "sites": [["Ag", "4c", 0.1159, 0, 0.842], ["Al", "4c", 0.1233, 0.4893, 0.3776], ["Se", "2a", 0, 0.707, 0], ["Se", "4c", 0.2539, 0.7352, 0.7203], ["S", "2b", 0, 0.2961, 0.5]], "relaxed_in": "r²SCAN", "starting_structure": "a calculated one from the Open Quantum Materials Database"}, "ground_state": {"method": "r²SCAN", "program": "our DFT code", "energy_above_hull_meV_per_atom": 3, "magnetic_order": "none"}, "run_times": {"this_property": ["Our DFT code, r²SCAN single point with Bader charges (8 atoms, 200 k-points): 35 s on 4 vCPUs (AMD EPYC)."]}}